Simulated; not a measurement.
{"formula": "ScCo4P2", "space_group": "P4_2/mnm", "property": "magnetic ordering temperature, exchange couplings and magnons", "method": {"name": "r²SCAN linear response, with a classical Monte Carlo", "program": "The DFT code and UppASD 6.0.2"}, "notes": ["The spins are turned slightly, with all the electrons free to relax, and the energy is mapped on E = −Σ J e·e over pairs of unit vectors, so a positive J favours parallel spins.", "The Curie–Weiss temperature is much rougher than an ordering temperature, and can have the wrong sign where couplings compete.", "A coupling's neighbours are the number of such pairs that an atom of its first site has, on average.", "The remaining notes are on the crystal's structure and ground state.", "r²SCAN puts the magnetic metals Cr, Fe and Co too low in energy beside many of their compounds, so one that has been made can seem unstable, most of all where that element is among its competing phases.", "r²SCAN can give a metal moments that are too large, or that the real one lacks, and can choose the wrong order."], "caution": "Some of these results are doubtful; see the notes after them.", "values": {"neel_temperature_K": 438, "mean_field_temperature_K": 608, "curie_weiss_temperature_K": 364, "model_keeps_the_order": true, "magnon_bandwidth_meV": 603, "fastest_magnon_speed_km_per_s": 42, "slowest_magnon_speed_km_per_s": 31, "mean_spins_with_what_they_induce_μB": {"Co": 0.98}, "chief_couplings": [{"pair": "Co–Co", "distance_Å": 2.49, "neighbours": 4, "spins": "parallel", "J_meV": 30.1}, {"pair": "Co–Co", "distance_Å": 2.49, "neighbours": 2, "spins": "half opposed", "J_meV": -6.3}, {"pair": "Co–Co", "distance_Å": 3.53, "neighbours": 2, "spins": "parallel", "J_meV": -2.6}, {"pair": "Co–Co", "distance_Å": 4.04, "neighbours": 1, "spins": "opposed", "J_meV": -4.2}, {"pair": "Co–Co", "distance_Å": 4.04, "neighbours": 4, "spins": "opposed", "J_meV": -1.5}, {"pair": "Co–Co", "distance_Å": 4.32, "neighbours": 4, "spins": "half opposed", "J_meV": 2.7}, {"pair": "Co–Co", "distance_Å": 4.52, "neighbours": 4, "spins": "opposed", "J_meV": -1.8}, {"pair": "Co–Co", "distance_Å": 4.92, "neighbours": 2, "spins": "opposed", "J_meV": -10.3}, {"pair": "Co–Co", "distance_Å": 6.44, "neighbours": 4, "spins": "opposed", "J_meV": 2.7}]}, "structure": {"cell": {"a": 6.864, "c": 3.531}, "sites": [["Sc", "2a", 0, 0, 0], ["Co", "8i", 0.1632, 0.5786, 0], ["P", "4f", 0.2767, 0.2767, 0]], "relaxed_in": "r²SCAN", "starting_structure": "a calculated one, made by putting other elements into a structure from the Materials Project or the Crystallography Open Database and relaxing it with the learned potential PET-OMat"}, "ground_state": {"method": "r²SCAN", "program": "dft", "energy_above_hull_meV_per_atom": 49, "magnetic_order": "antiferromagnetic"}, "notes_on_the_results": {"notes": ["In this calculation it is a metal.", "All of one atom's couplings add up to: Co +157 meV. In such a sum each counts as positive where it favours this order. The model fades them out between 12 and 24 Å, and each sum is of the faded ones, though the chief couplings are given whole. In the model, parallel spins lie 31 meV per spin above this order, with the structure held.", "In the model this order is stable against every small turn, so no spiral, canting or other order lies lower.", "Moments this small change their size as they turn, which the model leaves out, so the temperatures may be wrong by a factor of two or more. Couplings that oppose this order cancel 30% of those that favour it. The Monte Carlo's figure is sensitive to errors in that share.", "The magnons are from linear spin-wave theory without anisotropy. The higher magnons would be broadened by the electrons' spin flips. The model holds these small moments at a fixed size, so its magnons may be far off.", "The response is on a k-mesh of 500 points, with a smearing of 0.1 eV.", "A metal's distant couplings converge slowly. In our test on 142 metals of up to 16 atoms, by the force theorem, a k-mesh 1.5 times as fine, with the couplings faded out by 36 Å, changed the mean-field temperature by a median 1%. It changed those stiffnesses and magnon speeds that we would give as values by a median 3%, and one in ten by over 14%, and it reversed the order's stability against small turns in 9 of the metals.", "The remaining notes are on the crystal's structure and ground state.", "Against the structure on which the magnetic orders were first compared, the lowest one's relaxation strains the crystal by up to 1.8% and shifts atoms by up to 0.05 Å."]}, "run_times": {"this_property": ["r²SCAN single point (14 atoms, 80 k-points, spin-polarised, light settings): 16 s on 4 vCPUs (Intel Xeon).", "r²SCAN single point with exchange couplings (14 atoms, 500 k-points, spin-polarised): 5.1 min on 16 vCPUs (Intel Xeon).", "UppASD, classical Heisenberg Monte Carlo temperature scan with the model's ground state and spin waves (8 spins and 11,084 couplings per cell, supercells of some thousands of spins): 9.1 min on 4 vCPUs (Intel Xeon).", "Together these used 2.0 vCPU-hours."]}}